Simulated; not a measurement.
{"formula": "V5GaC2", "space_group": "Immm", "property": "orbital make-up of the electronic states", "method": {"name": "r²SCAN, with Löwdin's projections of the states", "program": "our DFT code", "known_error": "In our tests on 61 crystals, our DFT code and VASP agreed within 0.05 eV on a centre and 1 point on a share nine times in ten, but another choice of orbitals often changes a share by 10 to 60% of itself, and typically moves a centre by 0.1 eV, or by 0.3 for an early metal's d and 0.7 for a metal's p."}, "notes": ["Our DFT code projects the states on free atoms' orbitals, made orthogonal by Löwdin's method, and our own script averages over energy, so counts and shares are approximate.", "A shell's centre is the mean energy of the middle 80% of its filled states, over all its element's atoms, and its marks are the means around their 10% and 90% points. Its count includes its share of the bonds, so a formally empty shell has one too.", "Energies are from the Fermi level, and states are counted down to −17 eV. A shell may have gaps between its marks, so its centre is a mean and needn't be a level. Weight in a distant band can pull a mark far out, and the centre too.", "Densities of states are of both spins, and are converged to about 5%, except beside narrow peaks and in dips. Those at the Fermi level are averaged over about 0.1 eV, so beside a steep edge they take in its tail.", "The rest of the states lies in shells that aren't named, such as most elements' outer s, or in no orbital, as between the atoms. Most metals' empty p shells aren't projected on, so their neighbours' counts and shares take in part of that weight."], "values": {"filled_shells": {"V 3d": {"electrons_per_atom": 3.9, "centre_eV": -2.25, "lower_mark_eV": -5.7, "upper_mark_eV": -0.6}, "Ga 4s": {"electrons_per_atom": 1.2, "centre_eV": -7.38, "lower_mark_eV": -8.7, "upper_mark_eV": -4.2}, "Ga 4p": {"electrons_per_atom": 2.6, "centre_eV": -3.03, "lower_mark_eV": -6.5, "upper_mark_eV": -1.4}, "C 2p": {"electrons_per_atom": 3.4, "centre_eV": -4.39, "lower_mark_eV": -5.8, "upper_mark_eV": -2.6}}, "states_at_the_fermi_level_per_eV_per_atom": 0.39, "mean_states_per_eV_per_atom_in_ranges_from_the_fermi_level": {"−1.5 to 0 eV": 0.71, "−0.3 to 0 eV": 0.39, "0 to 0.3 eV": 0.48, "0 to 1.5 eV": 0.83}, "shares_at_the_fermi_level_percent": {"V 3d": 90, "C 2p": 3, "Ga 4p": 3, "the rest": 4}, "states_at_the_fermi_level_per_eV_per_atom_of_its_element": {"V 3d": 0.56, "Ga 4s": 0.008, "Ga 4p": 0.092, "C 2p": 0.051}}, "structure": {"cell": {"a": 3.057, "b": 5.385, "c": 10.996}, "sites": [["V", "2a", 0, 0, 0], ["V", "8l", 0, 0.2542, 0.3475], ["Ga", "2d", 0.5, 0, 0.5], ["C", "4i", 0, 0, 0.1978]], "relaxed_in": "r²SCAN", "starting_structure": "a calculated one from the Alexandria database"}, "ground_state": {"method": "r²SCAN", "program": "our DFT code", "energy_above_hull_meV_per_atom": 48, "magnetic_order": "none"}, "notes_on_the_results": {"notes": ["Within 1.5 eV of the Fermi level the density of states, per eV and atom and averaged over about 0.1 eV, is highest (1.03) at −1.25 eV. It stays above half of that from −2.68 to −0.38 eV, which reaches beyond those 1.5 eV. Within 1.5 eV of the Fermi level it is lowest (0.38) at −0.05 eV."]}, "run_times": {"this_property": ["Our DFT code, r²SCAN single point with density of states (8 atoms, 12×12×12 k-mesh, 22×22×22 k-mesh for the density of states): 35 s on 16 vCPUs (AMD EPYC)."]}}